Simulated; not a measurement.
{"property": "adsorption energy", "adsorbate": "N2H4", "adsorbate_name": "hydrazine", "adsorbate_formula": "H4N2", "surface": "bare monoclinic ZrO₂(-111)", "series": ["Adsorption of N2H4 on bare oxides, changing the oxide", "Adsorption of N2H4 on monoclinic ZrO₂(-111), changing how the surface is ended"], "definition": "The energy of the slab with one adsorbate, less those of the relaxed clean slab and the free adsorbate, so that a negative one means binding. It has no zero-point, thermal or spin–orbit term.", "method": "Plane-wave PAW DFT, with a dipole correction and Gaussian smearing of 0.01 eV, extrapolated to none. r²SCAN+rVV10 relaxed the slabs at a cutoff of 570 eV with the Γ point. rev-vdW-DF2, RPBE-D3, HSE06-D3 and ωB97M-V are self-consistent single points on those structures, at 510 eV (570 for ωB97M-V). D3 is the dftd3 library's, with zero damping for RPBE and Becke–Johnson damping for HSE06. The free adsorbate is in a box, at Γ. The DFT code's cutoffs are the middle of a smooth edge, and its single points have its search for lower electronic states. The slab's runs have no spin, and that with the adsorbate was tested for a magnetic state.", "slab": "The slab was cut from the bulk crystal, with 3 trilayers, of which the lowest is held. Its back is bare and relaxed. Its cell has 72 O and 36 Zr, and one adsorbate on one side, which is 0.75 per nm².", "search": "The learned potential PET-MAD with D3 proposed poses from 80 starts and 48 further moves. DFT took a few steps in 10 trials, and went on to relax 2. The search was for the whole molecule, and didn't look for its reactions, whose products may lie much lower. Starts were put in contact, so a barrier may lie between the gas and a structure here.", "known_errors": "Against 25 measured energies of small molecules on bare MgO, TiO₂ and ZnO, r²SCAN+rVV10 passed our check. It missed them by 0.12 eV on average (20% of their mean), always binding too strongly, and changes between like cases by 0.08 eV (23%). The other methods' errors in the energies were 9% in rev-vdW-DF2, 17% in RPBE-D3, 24% in HSE06-D3 and 19% in ωB97M-V. In 76 adsorptions of molecules on silicon and, less often, its oxide and nitride, mostly weak ones, the mean differences from our values corrected to CCSD(T) were 8% (0.05 eV) for r²SCAN+rVV10, 10% for rev-vdW-DF2, 12% for ωB97M-V, 15% for RPBE-D3 and 17% for HSE06-D3. In 70 random cases, two searches that were at least as thorough as this one differed by over 0.05 eV in five (by up to 1.2 eV, or about 50%), and in a sixth only one of them found a minimum with the molecule whole. So a lower structure is missed in a few per cent or more. In 25 cases, 1.3 to 2 times the area moved the energy by 0.02 eV on average (1%), and 0.19 at most. In 27 cases on nine crystalline faces, a slab half as thick again moved it by 0.01 eV on average (1%) and 0.08 at most, but on rutile TiO₂(110) the thickness moved it by up to 0.3 eV (12%).", "adsorption_energy_eV": {"r²SCAN+rVV10": -1.95, "rev-vdW-DF2": -1.78, "RPBE-D3": -1.61, "HSE06-D3": -1.86, "ωB97M-V": -1.96}, "agreement": "The 5 functionals agree on the sign. They span 0.35 eV, or 18% of r²SCAN+rVV10's value.", "log10_of_the_desorption_rate_per_s": {"about": "Only an estimate, which takes the binding energy for the barrier. Its prefactor of 1e15 per second is assumed, and could be off by two or three powers of ten. Each 0.1 eV of error in the energy is about another, and r²SCAN+rVV10 mostly binds too strongly, so the true rate is probably higher, and may lie outside the range. A reaction may come first.", "150 °C": {"r²SCAN+rVV10": -8, "range_over_the_functionals": [-8, -4]}, "300 °C": {"r²SCAN+rVV10": -2, "range_over_the_functionals": [-2, 1]}}, "in_r²SCAN+rVV10": {"geometry": {"about": "A bond here is a distance within 0.4 Å of the sum of two covalent radii, or 0.3 Å with H.", "binding": "2 of its N are each bonded to 1 Zr of the surface. It donates 1 hydrogen bond.", "bonds_to_the_surface": {"adsorbate N (which had bonds to 2 H and 1 N) to surface Zr (which had bonds to 6 O)": {"ang": [2.48, 2.53], "bond_index_ICOBI": [0.3, 0.29]}}, "hydrogen_bonds_ang": [{"adsorbate N–H···O": 1.88}], "height_of_its_lowest_N_over_the_outermost_O_ang": 0.95, "its_most_changed_bonds_free_and_adsorbed_ang": {"N–H": [[1.011, 1.039], [1.011, 1.019], [1.015, 1.018], [1.015, 1.017]], "N–N": [[1.434, 1.453]]}, "largest_move_in_the_slab_but_for_H_ang": {"O": 0.43}, "shortest_distance_to_its_periodic_images_ang": 9.47}, "parts_of_the_energy_eV": {"straining_the_slab": 0.43, "straining_the_adsorbate": 0.12, "joining_the_two_in_those_shapes": -2.5}, "rVV10's_term_within_the_whole_eV": -0.28, "bader_charges_e": {"net_on_the_adsorbate's_atoms": 0.09, "at_its_closest_bonds_before_and_after": {"adsorbate N (which had bonds to 2 H and 1 N)": [-0.69, -0.79], "surface Zr (which had bonds to 6 O)": [2.65, 2.66]}}, "dipole_of_the_free_adsorbate_debye": 1.91, "shift_of_the_vacuum_level_on_adsorption_eV": -0.9, "vibrations": {"about": "Harmonic and unscaled. The slab is fixed. Modes against the surface are rough, and those under 100 cm⁻¹ aren't listed.", "free_per_cm": [3555, 3549, 3451, 3439, 1686, 1671, 1332, 1302, 1119, 990, 799, 427], "adsorbed_per_cm": [3499, 3467, 3411, 3082, 1673, 1627, 1422, 1279, 1204, 1136, 954, 670, 512, 402, 267, 261, 152, 127], "change_of_zero_point_energy_on_adsorption_eV": 0.11}, "other_relaxed_structures": [{"binding": "1 of its N is bonded to 1 Zr of the surface. It donates 2 hydrogen bonds.", "closest_bonds": ["adsorbate N (which had bonds to 2 H and 1 N) to surface Zr (which had bonds to 6 O), 2.38 Å"], "energy_from_the_same_zero_eV": -1.49}], "structure": {"about": "In Å, from the slab's nearest atom, with z along the outward normal.", "cell_ang": [[11.97, 0.0, 0.0], [-4.981, 11.115, 0.0], [0.0, 0.0, 26.0]], "adsorbate": ["N -0.80 -2.62 0.96", "N 0.40 -3.44 0.96", "H -1.23 -2.63 1.88", "H -0.50 -1.64 0.76", "H 0.11 -4.37 1.26", "H 1.07 -3.09 1.65"], "nearest_atoms_of_the_slab": ["O 0.00 0.00 0.00", "O -0.11 -2.29 -1.54", "Zr -2.10 -2.91 -1.13", "Zr 1.07 -4.11 -1.38", "O -0.88 -4.68 -1.05", "O -2.71 -0.80 -0.50", "Zr 1.17 -0.67 -1.50", "O -0.61 -7.19 0.02", "O 2.98 -4.56 -0.50", "Zr -1.47 1.05 -0.91", "O -3.30 -4.48 -0.41", "O 3.01 -0.75 -0.43", "Zr -2.16 -6.35 -0.91", "O 2.33 -2.57 -2.12", "O -0.49 0.42 -2.51", "O 1.50 -6.13 -1.92"]}}, "orbital_levels_from_the_vacuum_eV": {"about": "A thin slab's edges differ from a thick crystal's, and may be those of either face. An empty level within 1.2 eV of the vacuum is left out.", "r²SCAN+rVV10": {"clean_slab_over_the_whole_zone": {"highest_filled": -6.85, "lowest_empty": -2.74}, "free_adsorbate": {"highest_filled": -6.03}, "with_the_adsorbate_on_the_mesh": {"highest_filled": -5.98, "lowest_empty": -1.84, "shares_of_those_on_the_adsorbate": [0.0, 0.01]}}, "HSE06": {"clean_slab_over_the_whole_zone": {"highest_filled": -7.54, "lowest_empty": -2.34}, "free_adsorbate": {"highest_filled": -6.9}, "with_the_adsorbate_on_the_mesh": {"highest_filled": -6.66, "lowest_empty": -1.44, "shares_of_those_on_the_adsorbate": [0.0, 0.01]}}}, "runs_below": "They are those on the slab with its adsorbate, and any that ran out of memory. The references' had like inputs, and are left out with their warnings. The first steps were stopped after six on purpose, which the DFT code can call a failure.", "run_times": ["search for poses with the learned potential PET-MAD-S 1.6.0 and D3 (114 atoms): 922 s on 16 vCPUs (Intel Xeon).", "r²SCAN+rVV10 first steps from several poses in the DFT code, 3 runs (114 atoms): 216 to 386 s each on 8 vCPUs (AMD EPYC).", "r²SCAN+rVV10 relaxation, 2 runs (114 atoms): 110 to 111 s each on 8 vCPUs (AMD EPYC).", "r²SCAN+rVV10 forces at displaced structures, for vibrations, in the DFT code (114 atoms): 1,140 s on 8 vCPUs (AMD EPYC).", "r²SCAN+rVV10 single point, 2 runs (114 atoms): 120 to 186 s each on 8 vCPUs (AMD EPYC).", "rev-vdW-DF2 and RPBE single points (114 atoms): 60 s on 8 vCPUs (AMD EPYC).", "HSE06 single point (114 atoms): 13 s on one H200.", "ωB97M-V single point (114 atoms): 26 s on one H200."]}